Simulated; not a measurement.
{"formula": "Ge3TeSe2", "space_group": "P3m1", "property": "point defect", "of": {"defect": "Se vacancy", "site": ["Se", "1c", "2/3", "1/3", 0.1246]}, "method": {"name": "HSE06 supercell at one k-point, with the atoms held where r²SCAN+rVV10 left them after a search in PBEsol, and corrected for its size", "program": "VASP 6.6.1, with our DFT code for the band gap and the permittivities, and pydefect 0.10.1 for the correction", "known_error": "Seven anion vacancies' levels were 0.5 eV from measured ones on average."}, "notes": ["The remaining notes are on the crystal's structure and ground state.", "Without spin–orbit coupling, a narrow gap in r²SCAN+rVV10 of a compound of Sb, Te, Hg or Tl can be too wide as well as too narrow.", "With spin–orbit coupling a gap in r²SCAN+rVV10 is usually too narrow, so it needn't be nearer the real one than the gap without."], "caution": "Some of these results are doubtful; see the notes after them.", "values": {"host_band_gap_eV": 0.69, "further_charges_may_be_stable": true}, "structure": {"cell": {"a": 4.007, "c": 10.456}, "sites": [["Ge", "1a", 0, 0, 0], ["Ge", "1b", "1/3", "2/3", 0.323], ["Ge", "1c", "2/3", "1/3", 0.6801], ["Te", "1a", 0, 0, 0.4702], ["Se", "1b", "1/3", "2/3", 0.8038], ["Se", "1c", "2/3", "1/3", 0.1246]], "relaxed_in": "r²SCAN+rVV10", "starting_structure": "a calculated one from the Open Quantum Materials Database"}, "ground_state": {"method": "r²SCAN+rVV10", "program": "our DFT code", "energy_above_hull_meV_per_atom": 55, "magnetic_order": "none"}, "notes_on_the_results": {"notes": ["Charges from +2 to 0 were calculated, in a supercell of 54 atoms whose images lie 12.0 Å apart. There, at one mean-value k-point, away from Γ, VASP relaxed eight defect structures with PBEsol, and then, with r²SCAN+rVV10, the best at each charge that the defect held. A relaxation stops, often at its first step in the second functional, once it is predicted to gain under 4 meV more in the first or 8 meV in the second, and that gain is counted. One that runs out of steps may have up to 50 meV left. The size correction (after Kumagai and Oba) uses a static permittivity of 35 to 99 by axis. Of two sites it is on the one that is lowest at a charge of +2, by 0.32 eV in PBEsol. Its other charges were started only there, and on another site its levels may differ.", "VASP then ran HSE06 on three of the defect's structures and on the perfect cell, with the atoms held. Those are the states that were stable in r²SCAN or might become so, and the hybrid hasn't tested any other charge. The valence-band top is the perfect cell's highest level, moved by r²SCAN's step from its k-point to the true top, and the gap of 0.7 eV is HSE06's by our DFT code. These values leave out spin–orbit coupling, which narrows the ground state's gap by 0.12 eV.", "As the Fermi level rises through the gap, the defect's charge seems to go from +2 to 0. (+2/0) lies 0.50 eV above the valence-band top and 0.19 eV below the conduction-band bottom. It takes more than one electron at once (negative U), and there the charge +1 lies 0.15 eV higher. No negative state was found to be stable in the gap.", "Counting from the valence-band top, the study from r²SCAN+rVV10's energies, in the same gap, has (+2/0) at 0.34 eV.", "At a charge of +2, its 6 nearest Ge (at first 2.66 to 3.11 Å away) move by up to 0.3 Å outwards and 0.1 Å inwards. At a charge of 0, its 6 nearest Ge (at first 2.66 to 3.11 Å away) move by up to 0.2 Å outwards and 0.5 Å inwards.", "No run was made at a negative charge, since the search stops where PBEsol shows no level of the defect's own for more electrons, so such a state isn't ruled out.", "The study in r²SCAN has these doubts, which the hybrid hasn't tested. With the Fermi level at the conduction-band bottom, Te on Se's site and a distant vacancy of Te together cost 2.3 eV less, so there this vacancy may turn into such a pair. A separate search, for the crystal's doping limits, found this defect lower, with a formation energy at the valence-band top of 1.51 eV at a charge of −2 and 1.99 eV at −3, though perhaps on another site. So a stable charge or a level may be missing or wrong here."]}, "run_times": {"this_property": ["Our DFT code, r²SCAN single point, 2 runs (6 atoms): 5 s (72 k-points) and 8 s (243 k-points) on 4 vCPUs.", "Our DFT code, r²SCAN single point with band energies (6 atoms, 192 k-points, bands at 124 k-points): 11 s on 16 vCPUs (Intel Xeon).", "Our DFT code, r²SCAN single point with band energies, 2 runs (6 atoms, 192 k-points): 6 s (bands at 15 k-points) and 14 s (bands at 39 k-points) on 4 vCPUs.", "Our DFT code, HSE06 single point with band energies, 2 runs (6 atoms, 144 k-points): 58 s (bands at 1 k-point) and 1.9 min (bands at 5 k-points) on 16 vCPUs.", "Our DFT code, r²SCAN single point with band energies (6 atoms, 144 k-points, bands at 4 k-points): 9 s on 4 vCPUs (Intel Xeon Platinum 8488C).", "Our DFT code, r²SCAN DFPT Γ-point phonons, permittivity and Born charges with their ground state (6 atoms, 243 k-points, 1,125-point k-mesh for the density and further k-points of its own for the field's response): 12 min on 4 vCPUs (Intel Xeon Platinum 8488C).", "pydefect, finite-size charge corrections, 9 runs: 2 to 3 s each on 4 vCPUs, summing to 23 s.", "Its runs, timed or not, include those on the perfect crystal, and the semilocal search for the defect's structures."]}}